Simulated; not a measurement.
{"what": "Decomposition of CHCOH in the gas", "formula": "C2H2O", "about": "The first step by which one uncharged molecule falls into two, in the gas, which competes with atomic layer deposition. Routes of several steps, chains of radicals, reactions between molecules and those on surfaces weren't searched, and any of them can be far faster. The molecule is a precursor, a co-reactant or a possible by-product of a cycle that deposits a conductor, and may never have been made. Formulas show which atoms are joined, and no multiple bonds.", "method": {"program": "Our DFT code, in Gaussian basis sets, with all electrons and scalar relativity (X2C), but for the values that are marked as in plane waves.", "search": "The learned potential OrbMol-v2 searched each species' shapes, conformers and spins. It also ranked the breaking of every bond outside a ring, and the usual eliminations, in which an atom or group moves through a ring of up to six to another that then leaves. It sought the saddles of up to six with low products. DFT followed the loss of each ligand from a metal, and what the potential found likeliest of the rest. Retro-ene steps, those that break two bonds of a ring, and most within one alkyl group weren't searched.", "structures": "The lowest few forms of each low spin, and the saddles, were relaxed in PBE0-D3(BJ), which also gave the harmonic vibrations. That used x2c-TZVPPall on C and H, and the energies' basis on other atoms.", "energies": "Single points on those structures, each with a search for lower electronic states, in x2c-TZVPPall (quadruple zeta from K on) with added diffuse functions, and with no counterpoise correction. Open shells are unrestricted, and so is a singlet where that lowers it. Each species has the spin that is lowest in ωB97M-V, which is the main method, and a saddle has the molecule's. ωB97M(2) is a double hybrid, which can fail badly for a partly filled d shell.", "CCSD(T)": "On restricted Hartree–Fock orbitals, in x2c-TZVPPall, plus MP2's change on going to x2c-QZVPPall with added diffuse functions. Hf to Hg instead have cc-pwCVTZ-PP and cc-pwCVQZ-PP, with core potentials. The valence is correlated, with any shells just under it. It isn't extrapolated to a complete basis.", "ωB97M-V in PySCF": "A repeat in a second code, PySCF, on the same structures, in def2-TZVPPD, which has core potentials beyond Kr and otherwise no relativity.", "plane_waves": "Four functionals that are used on metals' surfaces are shown for comparison, and enter no rate. They are PAW single points on the same structures and spins, with 10 Å or more between periodic images, and cutoffs centred on 510 or 570 eV. RPBE has no dispersion, and optB88-vdW is close kin to rev-vdW-DF2, so their agreement shows little.", "thermal_terms": "An ideal gas of rigid rotors with unscaled harmonic vibrations, in one conformer. The entropy of modes under about 100 cm⁻¹ is damped by Grimme's formula. All the methods share these terms, and the spin–orbit shift.", "charges_and_bond_orders": "Intrinsic charges come from our DFT code's own form of intrinsic atomic orbitals, and bond orders are Wiberg–Mayer indices in similar orbitals.", "rates": "A channel with a saddle has transition-state theory's rate, with no tunnelling. One without is a rough ceiling, as no path was calculated: the equilibrium constant, times the rate at which its products would rejoin at every collision of hard spheres 5 Å across. That ceiling and kT/h cap every channel. A barrier to rejoining, a change of spin or the need to line up can make the real rate lower by powers of ten. Each is then slowed to 100 Pa of N2 by Lindemann and Hinshelwood's formula, with strong collisions and harmonic states. They're forward rates alone, and an error of 10 kJ/mol changes one 8-fold at 300 °C. The shared entropies' error can be tenfold too, and isn't in the spread."}, "check_against_measurements": "On 36 measured main-group bond enthalpies (nearly all to H, halogens or alkyls, and none of them to Ga or In), ωB97M-V is off by a mean of 10 kJ/mol (3.1%), and passes the marks that were set beforehand. Against 5 measured rates of silanes' and aluminium alkyls' eliminations at high pressure, the rates were off by a mean factor of 18.1 in ωB97M-V, 19.8 in PBE0-D3(BJ) and 86.0 in r²SCAN-D4. As free-energy barriers, in ωB97M-V, 8 differences between them of over 0.2 eV (0.68 on average) were 29% off, and 100% had the right sign. So ωB97M-V missed our pass mark (tenfold, with differences under 50% off and 85% right in sign). No transition metal's rate was checked, nor the slowing at low pressure.", "searched": {"starts_of_the_molecule": 32, "channels_ranked_by_the_learned_potential": 5, "saddles_sought": 0, "saddles_that_it_found": 0}, "doubts": ["A molecule with a ring or a multiple bond often falls apart fastest by a shift of hydrogen, a retro-ene step or its ring's opening, which the total lacks."], "channels": [{"reaction": "CHCOH → CHCO + H", "how": "a covalent bond breaks", "products_less_the_molecule": {"enthalpy_at_298_K_kJ_per_mol": {"ωB97M-V": 293.7, "PBE0-D3(BJ)": 276.0, "r²SCAN-D4": 257.6, "ωB97M(2)": 298.5, "CCSD(T)": 300.4, "ωB97M-V in PySCF": 294.2}, "agreement": "They agree on its sign, and span 43 kJ/mol, or 15% of ωB97M-V's.", "the_same_in_plane_waves": {"rev-vdW-DF2": 275.8, "r²SCAN+rVV10": 257.9, "optB88-vdW": 269.1, "RPBE": 249.0}, "PBE0-D3(BJ)_entropy_at_298_K_and_1_bar_J_per_mol_K": 114}, "ceiling_on_the_forward_rate_at_300_°C": {"log10_per_s_in_100_Pa_of_N2": {"ωB97M-V": -13.5, "PBE0-D3(BJ)": -12.0, "r²SCAN-D4": -10.6, "ωB97M(2)": -13.9, "CCSD(T)": -14.0}, "in_ωB97M-V": {"at_high_pressure": {"log10_per_s": -10.2, "Arrhenius_energy_kJ_per_mol": 294, "log10_of_the_prefactor_per_s": 16.7}, "log10_of_the_share_of_10_Pa_of_this_reactant_that_this_step_alone_would_split_at_equilibrium": -8.4}}}], "these_channels_together": {"conditions": "10 Pa of the vapour in 100 Pa of N2. In ωB97M-V at 300 °C the fastest is CHCOH → CHCO + H, which has only a ceiling. It's for single molecules, with no oligomer counted.", "fastest_of_them_at_300_°C": "the same in every method", "log10_of_the_ceiling_on_the_forward_rate_per_s": {"100 °C": {"ωB97M-V": -27.3, "PBE0-D3(BJ)": -25.0, "r²SCAN-D4": -22.6, "ωB97M(2)": -28.0, "CCSD(T)": -28.2}, "200 °C": {"ωB97M-V": -18.9, "PBE0-D3(BJ)": -17.1, "r²SCAN-D4": -15.3, "ωB97M(2)": -19.4, "CCSD(T)": -19.6}, "300 °C": {"ωB97M-V": -13.5, "PBE0-D3(BJ)": -12.0, "r²SCAN-D4": -10.6, "ωB97M(2)": -13.9, "CCSD(T)": -14.0}, "400 °C": {"ωB97M-V": -9.7, "PBE0-D3(BJ)": -8.5, "r²SCAN-D4": -7.3, "ωB97M(2)": -10.0, "CCSD(T)": -10.2}}, "spread_across_methods_in_powers_of_ten": {"100 °C": 5.6, "200 °C": 4.3, "300 °C": 3.5, "400 °C": 2.9}, "°C_at_which_the_ceiling_on_the_forward_rate_reaches_0.01_per_s": {"ωB97M-V": 790, "PBE0-D3(BJ)": 735, "r²SCAN-D4": 670, "ωB97M(2)": "over 800", "CCSD(T)": "over 800"}, "°C_at_which_CHCOH → CHCO + H_alone_would_split_1%_of_10_Pa_of_its_reactant_at_equilibrium": {"ωB97M-V": "over 800", "PBE0-D3(BJ)": 740, "r²SCAN-D4": 675, "ωB97M(2)": "over 800", "CCSD(T)": "over 800"}}, "species": [{"species": "CHCOH", "spin_in_ωB97M-V": "singlet", "in_PBE0-D3(BJ)": {"bond_lengths_Å": {"C–H": [1.06], "C–C": [1.2], "C–O": [1.3], "O–H": [0.96]}, "dipole_moment_D": 1.67, "highest_filled_level_eV": -7.32, "orbital_gap_eV": 6.82, "zero_point_energy_kJ_per_mol": 84.2, "entropy_at_298_K_J_per_mol_K": 247, "atoms_Å": "C 0.000 0.000 0.000; H 0.982 0.113 0.387; C -1.109 -0.121 -0.436; O -2.295 -0.327 -0.930; H -2.841 0.459 -0.827"}}, {"species": "CHCO", "spin_in_ωB97M-V": "doublet", "in_PBE0-D3(BJ)": {"bond_lengths_Å": {"C–H": [1.07], "C–C": [1.29], "C–O": [1.17]}, "atoms_Å": "C 0.000 0.000 0.000; H -0.009 -1.016 0.341; C 0.373 0.637 -1.056; O 0.650 1.366 -1.923"}}, {"species": "H", "spin_in_ωB97M-V": "doublet"}], "relaxed_again_in_plane_waves": {"method": "From the same search, relaxed in rev-vdW-DF2 with the spin held, and with vibrations by finite differences. Its entropy is harmonic, at 1 bar, with softer modes raised to 50 cm⁻¹.", "species": [{"species": "CHCOH", "in_rev-vdW-DF2": {"spin": "singlet", "entropy_at_298_K_J_per_mol_K": 250, "wavenumbers_cm⁻¹_(imaginary_as_negative)": "364 374 499 593 1059 1212 2211 3404 3630"}}]}, "run_times": ["search over shapes, conformers and spins, with the learned potential OrbMol-v2, 2 runs (4 to 5 atoms): 12 to 15 s each on 4 vCPUs (AMD EPYC).", "rev-vdW-DF2 relaxations and vibrations in plane waves, in our DFT code (5 atoms): 259 s on 8 vCPUs (AMD EPYC).", "single points in four functionals in plane waves, in our DFT code, 4 runs (1 to 5 atoms): 71 to 106 s each on 8 vCPUs (AMD EPYC).", "PBE0-D3(BJ) relaxations and vibrations, in our DFT code, 3 runs (1 to 5 atoms): 3 to 94 s each on 4 vCPUs (AMD EPYC).", "single points in four functionals, with PBE0's charges and bond orders, in our DFT code, 3 runs (1 to 5 atoms): 4 to 27 s each on 4 vCPUs (AMD EPYC).", "survey of the ways to fall apart, with the learned potential OrbMol-v2 (5 atoms): 26 s on 4 vCPUs (AMD EPYC).", "CCSD(T) in a triple-zeta basis, and MP2 in a quadruple-zeta one, in our DFT code, 3 runs (1 to 5 atoms): 2 to 20 s each on 4 vCPUs (AMD EPYC)."]}